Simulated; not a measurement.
{"property": "migration barrier of a dopant or an impurity", "host": "Mo", "host_structure": "bcc", "guest": "B", "defect": "interstitial B", "definition": "The highest point of the lowest path that was found on which the guest can travel without end in at least one direction, counted from the defect's lowest form (a form is a relaxed local minimum). As for diffusion in equilibrium, the path needn't pass through that form, though a guest that starts there has to get out of it first. The guest may take a host atom's site while that atom stays beside it (within 3.3 Å for the lowest form, unless the path has a lower one, and about 4.7 Å on the way). It leaves out the energy to form the defect, and any trapping at others.", "method": "Plane-wave PAW DFT in our DFT code, on the host's r²SCAN lattice, with the supercell fixed and all atoms free. Forms were relaxed from many starts and joined by climbing-image elastic bands, in r²SCAN at 420 eV, in 128 sites with 2×2×2 k-points. In all it took 10 relaxations and 9 bands in r²SCAN. r²SCAN's barrier is from single points on the deciding structures, at 520 eV with 4×4×4 k-points. It has no spin polarisation. There is no zero-point, thermal, spin–orbit or added dispersion term.", "known_errors": "r²SCAN missed 13 measured barriers of H, C, N and O in elemental metals by 0.18 eV on average (at worst 0.60 too high). No compound was checked. The search can miss a lower form or path. A second one, with other random starts and twice the effort, moved 3 of 97 barriers by over 0.1 eV. VASP, on the same structures, came within 0.02 eV of 18 r²SCAN barriers of closed-shell defects in hosts with a gap, on average, and 0.11 at worst.", "migration_barrier_eV": {"r2SCAN": 1.29}, "r2SCAN_barrier_is_for_travel": "in all three dimensions", "directions": {"about": "These are r²SCAN's as relaxed, and those by extent count from form A. Directions and planes are in the conventional cell, and stand for their equivalents, which together may span more dimensions than one path does. All but the lowest had a lighter search, and so are upper bounds.", "r2SCAN_barriers_by_extent_of_travel_eV": {"in all three dimensions": 1.26}}, "path": {"about": "Structures and energies here are r²SCAN's as relaxed, before the final single points, and energies count from form A. A letter stands for all of a form's copies by symmetry, and a hop may be taken either way. Up to five of the lowest forms are listed, with those on the path. Other atoms than those named may lie well off their sites.", "forms": {"A": {"r2SCAN_energy_eV": 0.0, "is": "B between the sites. Nearest to the guest are 2 Mo at 1.99 Å and 4 Mo at 2.20 Å."}, "B": {"r2SCAN_energy_eV": 1.74, "is": "B between the sites. Nearest to the guest are 2 Mo at 1.93 Å."}}, "hops": [{"hop": 1, "between": ["A", "A"], "largest_moves": "B by 1.6 Å", "r2SCAN_energies_along_it_eV": [0.0, 0.61, 1.26, 0.97, 0.25, 0.0], "is_the_highest": true}], "a_sequence_of_hops_that_repeats": [1], "at_the_highest_saddle": "Nearest to the guest are 4 Mo at 2.05 Å."}, "r2SCAN_as_relaxed_by_sites_in_the_supercell_eV": {"128": 1.26}, "structures": {"about": "The cells are the host's r²SCAN ones. The atoms are those within 4.5 Å of the guest, in Å from it, as r²SCAN relaxed them. The saddle needn't lie beside the lowest form.", "space_group": "Im-3m (229)", "conventional_cell_ang": [[3.151, 0.0, 0.0], [0.0, 3.151, 0.0], [0.0, 0.0, 3.151]], "supercell_ang": [[0.0, 12.605, 0.0], [12.605, 0.0, 0.0], [0.0, 0.0, -12.605]], "lowest_form": ["B 0.00 0.00 0.00", "Mo 0.00 1.99 0.00", "Mo 0.00 -1.99 0.00", "Mo -1.56 0.00 -1.56", "Mo 1.56 0.00 -1.56", "Mo -1.56 0.00 1.56", "Mo 1.56 0.00 1.56", "Mo 0.00 1.59 3.16", "Mo -3.16 1.59 0.00", "Mo 0.00 -1.60 3.16", "Mo -3.16 -1.60 0.00", "Mo 3.16 1.59 0.00", "Mo 0.00 1.59 -3.16", "Mo 3.16 -1.60 0.00", "Mo 0.00 -1.60 -3.16", "Mo -1.62 3.20 1.62", "Mo -1.62 3.20 -1.62", "Mo 1.62 3.20 -1.62", "Mo 1.62 3.20 1.62", "Mo -1.61 -3.20 1.62", "Mo -1.62 -3.20 -1.61", "Mo 1.62 -3.20 1.62", "Mo 1.62 -3.20 -1.61"], "highest_saddle": ["B 0.00 0.00 0.00", "Mo -0.82 0.00 -1.87", "Mo 0.82 1.87 0.00", "Mo -0.82 0.00 1.88", "Mo 0.82 -1.88 0.00", "Mo -2.29 1.55 0.00", "Mo 2.29 0.00 -1.55", "Mo 2.29 0.00 1.55", "Mo -2.29 -1.55 0.00", "Mo -0.80 3.18 -1.61", "Mo -0.80 3.18 1.61", "Mo 0.80 1.61 -3.18", "Mo 0.80 1.61 3.18", "Mo 0.80 -1.61 -3.18", "Mo 0.80 -1.61 3.18", "Mo -0.80 -3.18 -1.61", "Mo -0.80 -3.18 1.61", "Mo -3.93 0.00 -1.58", "Mo 3.93 1.58 0.00", "Mo -3.93 0.00 1.58", "Mo 3.93 -1.58 0.00", "Mo -2.40 1.61 -3.20", "Mo 2.40 3.20 -1.61", "Mo 2.40 3.20 1.61", "Mo -2.40 1.61 3.20", "Mo -2.40 -1.61 -3.20", "Mo -2.40 -1.61 3.20", "Mo 2.40 -3.20 -1.61", "Mo 2.40 -3.20 1.61"]}, "warnings_in_any_run_including_those_set_aside": {"cutoff_below_recommended": "The cutoff of 420 eV is below the recommended 500 eV."}, "run_times": ["a stretch of the search, which is many r²SCAN relaxations and elastic bands, in our DFT code, 2 runs (129 atoms): 607 to 6,358 s each on 32 vCPUs (AMD EPYC).", "r²SCAN single point, at the higher cutoff and on the finer mesh, in our DFT code, 2 runs (129 atoms): 342 to 391 s each on 16 vCPUs (AMD EPYC).", "r²SCAN single point, at the higher cutoff and on the finer mesh, in our DFT code, 2 runs (129 atoms): 412 to 440 s each on 32 vCPUs (AMD EPYC)."]}